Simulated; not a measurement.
{"formula": "Mn3Pd2Au3", "space_group": "P-62m", "property": "relaxed structure and formation energy", "method": {"name": "r²SCAN", "program": "dft", "known_error": "On magnetic metals in our tests, it missed measured formation enthalpies by 0.08 eV per atom and volumes by 2% on average. Its competing phases and elements may have used any of our builds. Put on one zero, their energies agreed within 0.13 meV per atom in nine of ten, but about one magnetic run in fifty ended in another state."}, "notes": ["A learned potential took the relaxation's first steps, and DFT finished it. No distortion of lower symmetry was looked for, except any that an order of spins or orbitals brings, so the crystal may be unstable against one.", "The values with spin–orbit coupling rest on a further run, with no atom moved and the spins started along c. All the others leave it out.", "The hull is built from a list of measured and predicted phases of these elements, in the same method. Most of those were relaxed by a learned potential and then loosely by DFT, which in a few left the potential's cell as it was.", "In our tests the cohesive energies of 22 transition metals missed by 0.4 eV per atom on average, and a compound carries its elements' errors in proportion.", "The states at the Fermi level are averaged over about 0.1 eV.", "The formation energy is relative to antiferromagnetic δ-Mn (lower in r²SCAN than its usual form), fcc Pd (ferromagnetic in r²SCAN, unlike the real metal; the moments lower that metal by about 10 meV per Pd atom) and fcc Au.", "Our list of phases has no other structure of this formula, so none was compared.", "r²SCAN can give a metal moments that are too large, or that the real one lacks, and can choose the wrong order.", "r²SCAN's large moments on Mn made several metals' volumes over 5% too large in our tests."], "caution": "Some of these results are doubtful; see the notes after them.", "structure": {"cell": {"a": 7.243, "c": 2.841}, "sites": [["Mn", "3f", 0.3915, 0, 0], ["Pd", "2d", "1/3", "2/3", 0.5], ["Au", "3g", 0.7633, 0, 0.5]], "relaxed_in": "r²SCAN", "before_relaxation": {"source": "a calculated one from the Alexandria database", "space_group": "P-62m", "cell": {"a": 7.234, "c": 2.905}, "sites": [["Mn", "3f", 0.3918, 0, 0], ["Pd", "2d", "1/3", "2/3", 0.5], ["Au", "3g", 0.7642, 0, 0.5]]}}, "values": {"formation_energy_eV_per_atom": -0.346, "energy_above_hull_meV_per_atom": 60, "cohesive_energy_eV_per_atom": 3.87, "band_gap_eV": 0.0, "states_at_fermi_level_per_eV_per_atom": 0.28, "unenhanced_sommerfeld_coefficient_mJ_per_K2_per_mol_of_atoms": 0.66, "density_g_per_cm3": 12.46, "volume_Å3_per_atom": 16.13, "magnetic_order": "antiferromagnetic", "kind_of_order_is_decided_in_this_method": true, "net_moment_μB_per_formula_unit": 0.0, "formation_energy_with_spin_orbit_eV_per_atom": -0.352, "band_gap_with_spin_orbit_eV": 0.0, "states_at_fermi_level_with_spin_orbit_per_eV_per_atom": 0.28, "dimensions_of_bonding": 3, "is_polar": false, "nearest_neighbours_Å": {"Mn–Pd": 2.65, "Pd–Au": 2.83}, "neighbours": {"Mn": "4 Pd at 2.65 Å, 2 Mn at 2.84 Å and 6 Au (4 at 2.85 and 2 at 3.04 Å)", "Pd": "6 Mn at 2.65 Å, 3 Au at 2.83 Å and 2 Pd at 2.84 Å", "Au": "2 Pd at 2.83 Å, 4 Au (2 at 2.84 and 2 at 2.97 Å) and 6 Mn (4 at 2.85 and 2 at 3.04 Å)"}, "lowest_mixture_of_other_formulas": [{"formula": "MnAu2", "space_group": "I4/mmm", "share_of_atoms": 0.471, "formation_energy_eV_per_atom": -0.299, "structure_is_from": "the Materials Project"}, {"formula": "Mn11Pd12Au", "space_group": "Pmmm", "share_of_atoms": 0.412, "formation_energy_eV_per_atom": -0.532, "structure_is_from": "our own calculations"}, {"formula": "Mn2Pd3Au3", "space_group": "Cmmm", "share_of_atoms": 0.118, "formation_energy_eV_per_atom": -0.396, "structure_is_from": "our own calculations"}], "energy_above_that_mixture_meV_per_atom": 60}, "notes_on_the_results": {"notes": ["In its magnetic order, a distortion strains the crystal by up to 0.6% and shifts atoms by up to 0.05 Å, which is averaged out in the structure that is given.", "Its electrons could fill whole bands, but these overlap the next by at least 1.40 eV."]}, "run_times": {"relaxation_and_ground_state": ["The learned potential PET-OMat, first guess at the structure, which DFT may not use (8 atoms): 11 s on 4 vCPUs (Intel Xeon).", "r²SCAN single point, 6 runs (8 atoms, spin-polarised): from 20 s (128 k-points) to 55 s (833 k-points) on 4 vCPUs (Intel Xeon), summing to 3.9 min.", "r²SCAN single point, 9 runs (16 atoms, spin-polarised): from 20 s (252 k-points, light settings) to 91 s (480 k-points) on 16 vCPUs, summing to 5.8 min.", "r²SCAN relaxation, 5 runs (spin-polarised): from 19 s (8 atoms, 351 k-points, 6 steps) to 1.9 min (16 atoms, 189 k-points, 10 steps) on 16 vCPUs, summing to 5.0 min.", "r²SCAN single point with band energies (16 atoms, 480 k-points, bands at 258 k-points, spin-polarised): 1.7 min on 16 vCPUs (AMD EPYC).", "r²SCAN single point with density of states (16 atoms, 75 k-points, 600-point k-mesh for the density of states, spin-polarised): 47 s on 16 vCPUs (AMD EPYC).", "r²SCAN+SOC single point with density of states (16 atoms, 75 k-points, 600-point k-mesh for the density of states): 3.5 min on 16 vCPUs (Intel Xeon).", "Together these used 4.8 vCPU-hours."]}}